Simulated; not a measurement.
{"formula": "PtTe", "space_group": "R-3m", "property": "relaxed structure and ground state", "method": {"name": "r²SCANh", "program": "dft", "in_general": "The crystal is relaxed with density functional theory in a plane-wave PAW code, using r²SCANh, a hybrid of r²SCAN with a tenth of exact exchange, with spin. DFT starts from a learned potential's guess (PET-MAD or PET-OMat) where that lies near the starting structure, and from the starting structure too where the guess goes far. A few collinear magnetic orders are tried wherever a moment survives, and the relaxation keeps the starting symmetry unless such an order lowers it. All this is at 0 K, for perfectly ordered crystals, without zero-point energy, spin–orbit coupling, a Hubbard U or long-range dispersion forces. Here r²SCAN relaxes each crystal first and searches its magnetic orders. r²SCANh then relaxes it again on a coarser k-mesh, and its energy is corrected to the usual mesh by the change that r²SCAN shows between the two. That leaves an error of about 2 meV per atom in an insulator, and up to 20 in a metal. Where both functionals give a crystal no moments and a gap of over 0.15 eV, and r²SCAN shows that the coarser mesh displaces its structure, that is corrected in the same way."}, "notes": ["r²SCANh began from r²SCAN's result, and ran on a coarser k-mesh. Its energy is corrected to the usual mesh by the change that r²SCAN shows between the two, which in a metal leaves it uncertain by 5 to 20 meV per atom."], "structure": {"cell": {"a": 3.97, "c": 20.469}, "sites": [["Pt", "6c", 0, 0, 0.1307], ["Te", "6c", 0, 0, 0.4041]], "relaxed_in": "r²SCANh", "starting_structure": "a measured one from the Crystallography Open Database", "before_relaxation": {"space_group": "R-3m", "cell": {"a": 3.963, "c": 19.98}, "sites": [["Pt", "6c", 0, 0, 0.13], ["Te", "6c", 0, 0, 0.402]]}}, "values": {"volume_Å3_per_atom": 23.28, "density_g_per_cm3": 11.51, "formation_energy_eV_per_atom": -0.421, "band_gap_eV": 0.0, "magnetic_order": "none"}, "measured": ["Measured at an unlisted temperature: a = 3.963 Å and c = 19.980 Å (Zeitschrift für Kristallographie 193, 217, 1990; COD 8104022). The relaxed volume is 2.8% larger. In the measured cell, the relaxed fractional coordinates put every atom within 0.05 Å of its measured place."], "notes_on_the_results": {"notes": ["Relaxed PtTe: space group R-3m, 4 atoms in the primitive cell, 23.28 Å³ per atom, 11.51 g/cm³", "Neighbours: Pt has 3 Te at 2.60 Å and 3 Pt at 2.73 Å. Te has 3 Pt at 2.60 Å.", "The strongest bonds, judged by their lengths, form layers, and the shortest contact between those is Te–Te at 3.70 Å.", "Formation energy: −0.421 eV per atom, from fcc Pt (space group Fm-3m, ferromagnetic in the lowest state that our search found in r²SCANh, unlike the real metal) and trigonal Te (space group P3_121).", "Magnetism: no moments. No lower state with moments came from a search in r²SCAN, or from a start with high spins in r²SCANh. r²SCANh wasn't started with opposed spins, with which it often opens a gap in a salt whose d levels are partly filled. So such a state may lie lower.", "r²SCAN had relaxed the crystal to 23.62 Å³ per atom.", "Band gap (r²SCANh): none, so it is a metal."]}, "run_times": {"this_calculation": ["r²SCAN single point, 6 runs (4 atoms): from 4 s (108 k-points, spin-polarised) to 10 s (2,704 k-points) on 4 vCPUs (AMD EPYC), summing to 36 s.", "r²SCAN relaxation (4 atoms, 500 k-points, 8 steps): 10 s on 4 vCPUs (AMD EPYC).", "r²SCAN relaxation (4 atoms, 2,704 k-points, 5 steps): 12 s on 16 vCPUs (AMD EPYC).", "r²SCAN+U single point, 8 runs: from 6 s to 13 s (both of those: 4 atoms, 392 k-points, spin-polarised, light settings) on 4 vCPUs (AMD EPYC), summing to 72 s.", "r²SCAN+U single point, 4 runs (spin-polarised): from 5 s (8 atoms, 196 k-points, light settings) to 9 s (4 atoms, 2,704 k-points) on 16 vCPUs (AMD EPYC), summing to 27 s.", "r²SCANh single point, 4 runs (4 atoms, 256 k-points): from 21 s to 1.7 min (spin-polarised) on 16 vCPUs, summing to 3.5 min.", "PBEsol+U single point (4 atoms, 32 k-points, spin-polarised): 4 s on 4 vCPUs (AMD EPYC).", "r²SCANh relaxation (4 atoms, 256 k-points, 5 steps): 4.5 min on 16 vCPUs (Intel Xeon).", "Together these used 2.5 vCPU-hours."]}}